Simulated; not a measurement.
{"formula": "TaN", "space_group": "Fm-3m", "property": "relaxed structure and ground state", "method": {"name": "r²SCAN-L", "program": "VASP 6.6.1", "in_general": "The crystal is relaxed with density functional theory in VASP, a plane-wave PAW code, using r²SCAN-L, a meta-GGA functional that takes the density's Laplacian in place of the orbitals' kinetic energy, with spin. DFT starts from a learned potential's guess (PET-MAD or PET-OMat) where that lies near the starting structure, and from the starting structure too where the guess goes far. A few collinear magnetic orders are tried wherever a moment survives, and the relaxation keeps the starting symmetry unless such an order lowers it. All this is at 0 K, for perfectly ordered crystals, without zero-point energy, spin–orbit coupling, a Hubbard U or long-range dispersion forces. VASP gives the energies, forces and stresses, and our own optimiser moves the atoms and the cell, with the stress corrected for the finite cutoff. With moments it converges badly in VASP at these settings. In our tests on 16 small magnets a tenth of its runs failed, and only four crystals had a result after four or more hours on 16 CPUs. Four elements that it doesn't take here converged in it to energies that seem too low by over 0.1 eV per atom, and a compound could do the same.", "caveats": ["In our tests this functional took one or more elements, which it isn't run on, to energies that seem too low by over 0.1 eV per atom. A compound could do the same."]}, "values": {"volume_Å3_per_atom": 10.75, "density_g_per_cm3": 15.06, "formation_energy_eV_per_atom": -0.878, "band_gap_eV": 0.0, "magnetic_order": "none"}, "structure": {"cell": {"a": 4.414}, "sites": [["Ta", "4a", 0, 0, 0], ["N", "4b", 0.5, 0.5, 0.5]], "relaxed_in": "r²SCAN-L", "starting_structure": "a calculated one from the Materials Project", "before_relaxation": {"space_group": "Fm-3m", "cell": {"a": 4.423}, "sites": [["Ta", "4a", 0, 0, 0], ["N", "4b", 0.5, 0.5, 0.5]]}}, "notes_on_the_results": {"notes": ["Relaxed TaN: space group Fm-3m, 2 atoms in the primitive cell, 10.75 Å³ per atom, 15.06 g/cm³", "Neighbours: Ta has 6 N at 2.21 Å and 12 Ta at 3.12 Å [TaN₆ octahedron]. N has 6 Ta at 2.21 Å.", "Formation energy: −0.878 eV per atom, from bcc Ta (space group Im-3m) and N₂ molecules.", "Magnetism: no moments. No lower state came from starting with parallel spins.", "Band gap (r²SCAN-L): none, so it is a metal. The density of states at the Fermi level, averaged over about 0.1 eV, is 0.38 per eV per atom."]}, "run_times": {"this_calculation": ["VASP, r²SCAN-L single point, 3 runs (2 atoms, light settings): from 46 s (12×12×12 k-mesh, spin-polarised) to 2.6 min (12×12×12 k-mesh) on 4 vCPUs, summing to 4.4 min.", "The learned potential PET-OMat, finite-difference Hessian to precondition DFT's relaxation, 2 runs (2 atoms): 7 to 9 s each on 4 vCPUs (AMD EPYC).", "VASP, r²SCAN-L relaxation, 2 runs (2 atoms, 3 steps): 2.0 min (13×13×13 k-mesh) and 2.3 min (17×17×17 k-mesh) on 4 vCPUs (AMD EPYC).", "VASP, r²SCAN-L single point with band energies (2 atoms, 2,000 k-points, bands at 177 k-points): 89 s on 4 vCPUs (AMD EPYC).", "Together these used 42 vCPU-minutes."]}}